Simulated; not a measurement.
{"formula": "BaAg2S2", "space_group": "P-3m1", "property": "point defect", "of": {"defect": "F on S's site"}, "method": {"name": "HSE06 supercell at one k-point, with the atoms held where r²SCAN left them after a search in PBEsol, and corrected for its size", "program": "VASP 6.6.1, with our DFT code for the band gap and the permittivities, and pydefect 0.10.1 for the correction"}, "notes": ["Charges from +1 to −1 were calculated, in a supercell of 50 atoms whose images lie 10.5 Å apart. There, at one mean-value k-point, away from Γ, VASP relaxed 13 defect structures with PBEsol, and then, with r²SCAN, the best at each charge that the defect held. A relaxation stops, often at its first step in the second functional, once it is predicted to gain under 4 meV more in the first or 8 meV in the second, and that gain is counted. One that runs out of steps may have up to 50 meV left. The size correction (after Kumagai and Oba) uses a static permittivity of 13.4 to 15.9 by axis.", "Only the nearest neighbours are listed, so longer bonds may be left out.", "A shallow level's depth isn't the hybrid's own, since the model takes its mass and permittivity from the study in r²SCAN.", "The remaining notes are on the crystal's structure and ground state.", "A real form can lie above another if it is made at high pressure or temperature. DFT can also misrank two forms, as r²SCAN puts rutile above anatase, and hcp Co above bcc.", "r²SCAN puts Cu's and Ag's filled d levels too high, so such a compound's gap is typically 0.6 to 1.1 eV too narrow, and can close."], "caution": "The crystal's structure or ground state is in some doubt; see the notes after the results.", "values": {"host_band_gap_eV": 1.97, "stable_charges": [1, 0], "transition_levels": [{"charges": "+1/0", "above_valence_band_eV": 1.95, "below_conduction_band_eV": 0.01, "kind": "shallow donor"}]}, "structure": {"cell": {"a": 4.385, "c": 7.241}, "sites": [["Ag", "2d", "1/3", "2/3", 0.3764], ["Ba", "1a", 0, 0, 0], ["S", "2d", "1/3", "2/3", 0.7441]], "relaxed_in": "r²SCAN", "starting_structure": "a measured one from the Crystallography Open Database"}, "ground_state": {"method": "r²SCAN", "program": "our DFT code", "energy_above_hull_meV_per_atom": 26, "magnetic_order": "none"}, "notes_on_the_results": {"notes": ["VASP then ran HSE06 on two of the defect's structures and on the perfect cell, with the atoms held. Those are the states that were stable in r²SCAN or might become so, and the hybrid hasn't tested any other charge. The valence-band top is the perfect cell's highest level, moved by r²SCAN's step from its k-point to the true top, and the gap of 2.0 eV is HSE06's by our DFT code.", "As the Fermi level rises through the gap, the defect's charge goes from +1 to 0. (+1/0) is shallow: no deeper state of its electron was found, and a hydrogen-like model with a calculated band mass of 0.22 free-electron masses binds it by roughly 0.013 eV. No negative state was found to be stable in the gap (though the crossing (+1/−1) lies only 0.02 eV inside the conduction band).", "Counting from the valence-band top, the study from r²SCAN's energies, in the same gap, has (+1/−1) at 1.87 eV.", "At a charge of +1, it has 3 Ba at 2.59 Å, where S had 4 Ag at 2.67 Å and 3 Ba at 3.14 Å (of which 4 Ag are now 3.81 to 3.96 Å away), and lies 0.9 Å off the site, and 3 Ag atoms have moved 0.8 Å away from the defect's site.", "The remaining notes are on the crystal's structure and ground state.", "The crystal lies 26 meV per atom above another structure of this formula, one from our own calculations in space group R-3."], "on_the_method": {"known_error": "Twenty donors' levels were 0.13 eV from measured ones on average, but the eight deeper than 0.1 eV were 0.3 off and the worst 1.2."}}, "run_times": {"this_property": ["Our DFT code, r²SCAN single point (5 atoms, 108 k-points): 7 s on 4 vCPUs (Intel Xeon).", "Our DFT code, HSE06 single point (5 atoms, 144 k-points): 25 s on 16 vCPUs (Intel Xeon).", "Our DFT code, r²SCAN single point with band energies (5 atoms, 196 k-points, bands at 4 k-points): 9 s on 4 vCPUs (Intel Xeon).", "Our DFT code, r²SCAN DFPT Γ-point phonons, permittivity and Born charges with their ground state (5 atoms, 240 k-points, further k-points of its own for the field's response): 23 s on 16 vCPUs (AMD EPYC).", "pydefect, finite-size charge corrections, 14 runs: 2 to 4 s each on 4 vCPUs, summing to 35 s.", "Its runs, timed or not, include those on the perfect crystal, and the semilocal search for the defect's structures."]}}